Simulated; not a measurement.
{"formula": "AuBi", "space_group": "Cmcm", "property": "electric field gradients and quadrupole couplings", "method": {"name": "r²SCAN", "program": "dft", "known_error": "These runs use's own PAW data, which differ from the ground state's."}, "notes": ["Spin–orbit coupling is left out, which can move the gradients at and beside Au and Bi. In our tests it moved some heavy elements' by next to nothing, and Bi's in Bi₂Se₃ by over half."], "caution": "Some of these results are doubtful; see the notes after them.", "structure": {"cell": {"a": 4.195, "b": 10.963, "c": 4.23}, "sites": [["Au", "4c", 0, 0.0915, 0.25], ["Bi", "4c", 0, 0.3577, 0.25]], "relaxed_in": "r²SCAN", "starting_structure": "a calculated one from the Alexandria database"}, "values": {"sites": {"Au": {"Vzz_1e21_V_per_m2": 5.95, "asymmetry": 0.33, "isotope": "197Au", "quadrupole_coupling_size_MHz": 78.7, "highest_NQR_line_MHz": 40.0}, "Bi": {"Vzz_1e21_V_per_m2": -8.08, "asymmetry": 0.05, "Vzz_axis": "along c", "isotope": "209Bi", "quadrupole_coupling_size_MHz": 82.4, "highest_NQR_line_MHz": 13.7}}}, "ground_state": {"method": "r²SCAN", "program": "dft", "energy_above_hull_meV_per_atom": 12, "magnetic_order": "none"}, "notes_on_the_results": {"notes": ["The gradients are for atoms at rest. Vzz is the tensor's principal value of largest size. A coupling is the size of eQVzz/h, for the isotope's tabulated quadrupole moment Q (Stone, IAEA, INDC(NDS)-0833, 2021, and for Bi arXiv:2503.19488).", "By Löwdin's projections in the DFT code, Bi's p orbital along the axis of Vzz holds 1.09 electrons, and the two across it 1.06 each on average. These counts move charge from anions to cations, so they compare only between sites with like neighbours, and to about 0.03 electron. In our tests an imbalance of under 0.2 electron followed the gradient poorly.", "The gradient at Au is less sure than the known error says. Those of linear gold(I) were 11 to 38% too small, and those of square-planar gold(III) up to 1.9 mm/s off, most of all where the measured one is near zero.", "At Au, a coarser mesh of k-points may change the gradient by up to a quarter, or by 0.04 × 10²¹ V/m² where it is small.", "The remaining notes are on the crystal's structure and ground state.", "The crystal lies 12 meV per atom above another structure of this formula, one from Alexandria in space group P6_3/mmc."]}, "run_times": {"this_property": ["r²SCAN single point with electric field gradients (4 atoms, 10,880 k-points): 60 s on 16 vCPUs (Intel Xeon).", "r²SCAN single point with electric field gradients on a coarser k-mesh as a check (4 atoms, 4,200 k-points): 48 s on 4 vCPUs (Intel Xeon).", "r²SCAN single point (4 atoms, 2,160 k-points): 26 s on 4 vCPUs (AMD EPYC).", "Together these used 21 vCPU-minutes."]}}